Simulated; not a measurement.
{"formula": "CrRhPt14", "space_group": "P4/mmm", "property": "magnetic ground state among collinear orders", "method": {"name": "r²SCAN", "program": "dft", "known_error": "On metals of V to Ni other than oxides and halides in our tests, it told rightly whether a magnet has a net moment or is an antiferromagnet in 82 of 96, made strong magnets' net moments 14% too large on average, and gave moments to 13 of 22 that have no magnetic order. Its competing phases and elements may have used any of our builds. Put on one zero, their energies agreed within 0.13 meV per atom in nine of ten, but about one magnetic run in fifty ended in another state."}, "notes": ["The moments are spins alone, and a site's is that within a sphere whose radius is about 0.4 of its atom's shortest bond.", "A label such as Pt1 counts that element's sites, in the structure's order.", "The values with spin–orbit coupling rest on a further run, with no atom moved and the spins started along c. All the others leave it out.", "Moments that are too large can reverse the polarisation's sign, as they do in iron.", "r²SCAN puts the magnetic metals Cr, Fe and Co too low in energy beside many of their compounds, so one that has been made can seem unstable, most of all where that element is among its competing phases.", "In our tests r²SCAN made most magnetic metals' net moments too large, a few by over half. A weak moment can be several times too large, and even a large one may not be real.", "The magnetic orders were compared without spin–orbit coupling, which is strong on Rh, and can change which is lowest."], "caution": "Some of these results are doubtful; see the notes after them.", "values": {"magnetic_order": "ferrimagnetic", "kind_of_order_is_decided_in_this_method": true, "net_moment_μB_per_formula_unit": 0.45, "magnetisation_T": 0.022, "site_moments_μB": {"Cr": -3.05, "Rh": 0.81, "Pt1": 0.07, "Pt2": 0.33, "Pt3": 0.18, "Pt4": 0.22, "Pt5": 0.22}, "spin_polarisation_at_fermi_level_percent": -23, "with_spin_orbit": {"sizes_of_spin_moments_μB": {"Cr": 3.05, "Rh": 0.55, "Pt": {"from": 0.01, "to": 0.25}}, "net_spin_moment_μB_per_formula_unit": 0.77}, "without_it_on_the_same_k_points": {"sizes_of_spin_moments_μB": {"Cr": 3.05, "Rh": 0.74, "Pt": {"from": 0.08, "to": 0.33}}, "net_spin_moment_μB_per_formula_unit": 0.61}, "list_of_orders": [{"order": "parallel spins on Cr with Rh opposed", "energy_meV_per_magnetic_atom": 0}, {"order": "spins opposed in all of the Cr–Cr pairs at 5.54 Å and all at 7.86 Å", "energy_meV_per_magnetic_atom": 11.0}, {"order": "spins opposed in none of the Cr–Cr pairs at 5.54 Å and all at 7.86 Å", "energy_meV_per_magnetic_atom": 11.8}, {"order": "spins opposed in none of the Cr–Cr pairs at 5.54 Å and half at 7.86 Å", "energy_meV_per_magnetic_atom": 21}]}, "structure": {"cell": {"a": 5.544, "c": 7.858}, "sites": [["Cr", "1a", 0, 0, 0], ["Rh", "1c", 0.5, 0.5, 0], ["Pt", "1b", 0, 0, 0.5], ["Pt", "1d", 0.5, 0.5, 0.5], ["Pt", "2e", 0, 0.5, 0.5], ["Pt", "2f", 0, 0.5, 0], ["Pt", "8r", 0.2489, 0.2489, 0.244]], "relaxed_in": "r²SCAN", "starting_structure": "a calculated one from the Alexandria database"}, "ground_state": {"method": "r²SCAN", "program": "dft", "energy_above_hull_meV_per_atom": 6}, "notes_on_the_results": {"notes": ["By their coarse meshes of k-points, the list's energies can be several meV off.", "The polarisation is averaged over about 0.1 eV, and is negative since it favours the minority spin.", "This is the lowest state found from eight collinear starts. The list's distances and energies, per Cr, are from rougher runs with fewer k-points, on the structure relaxed from parallel spins. The list leaves out further states, from +44 up."]}}